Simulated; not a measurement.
{"formula": "Ca6Au5P", "space_group": "Cmmm", "property": "orbital make-up of the electronic states", "method": {"name": "r²SCAN, with Löwdin's projections of the states", "program": "our DFT code", "known_error": "In our tests on 61 crystals, our DFT code and VASP agreed within 0.05 eV on a centre and 1 point on a share nine times in ten, but another choice of orbitals often changes a share by 10 to 60% of itself, and typically moves a centre by 0.1 eV, or by 0.3 for an early metal's d and 0.7 for a metal's p."}, "notes": ["Our DFT code projects the states on free atoms' orbitals, made orthogonal by Löwdin's method, and our own script averages over energy, so counts and shares are approximate.", "A shell's centre is the mean energy of the middle 80% of its filled states, over all its element's atoms, and its marks are the means around their 10% and 90% points. Its count includes its share of the bonds, so a formally empty shell has one too.", "Energies are from the Fermi level, and states are counted down to −12 eV, or −17 for P 3p. A shell may have gaps between its marks, so its centre is a mean and needn't be a level. Weight in a distant band can pull a mark far out, and the centre too.", "Densities of states are of both spins, and are converged to about 5%, except beside narrow peaks and in dips. Those at the Fermi level are averaged over about 0.1 eV, so beside a steep edge they take in its tail.", "The empty d shell of Ca is projected on for the shares, and not for the counts.", "The d shell of Ca is wide enough to take in part of the neighbours' states, so its weight at the Fermi level can be too high.", "These states are calculated without spin–orbit coupling, which would split Au 5d."], "caution": "Some of these results are doubtful; see the notes after them.", "structure": {"cell": {"a": 5.027, "b": 15.395, "c": 7.186}, "sites": [["Ca", "4k", 0, 0, 0.2581], ["Ca", "8n", 0, 0.3384, 0.2498], ["Au", "2b", 0.5, 0, 0], ["Au", "4i", 0, 0.1683, 0], ["Au", "4j", 0, 0.1795, 0.5], ["P", "2c", 0.5, 0, 0.5]], "relaxed_in": "r²SCAN", "starting_structure": "a calculated one from the Alexandria database"}, "values": {"filled_shells": {"Au 5d": {"electrons_per_atom": 9.9, "centre_eV": -4.73, "lower_mark_eV": -5.3, "upper_mark_eV": -4.0}, "P 3p": {"electrons_per_atom": 4.8, "centre_eV": -2.35, "lower_mark_eV": -4.3, "upper_mark_eV": -1.2}}, "states_at_the_fermi_level_per_eV_per_atom": 0.44, "mean_states_per_eV_per_atom_in_ranges_from_the_fermi_level": {"−1.5 to 0 eV": 0.28, "−0.3 to 0 eV": 0.45, "0 to 0.3 eV": 0.45, "0 to 1.5 eV": 0.49}, "shares_at_the_fermi_level_percent": {"Ca 3d": 50, "Au 5d": 3, "P 3p": 2, "the rest": 45}, "states_at_the_fermi_level_per_eV_per_atom_of_its_element": {"Ca 3d": 0.44, "Au 5d": 0.033, "P 3p": 0.12}}, "ground_state": {"method": "r²SCAN", "program": "our DFT code", "energy_above_hull_meV_per_atom": 53, "magnetic_order": "none"}, "notes_on_the_results": {"notes": ["Within 1.5 eV of the Fermi level the density of states, per eV and atom and averaged over about 0.1 eV, is highest (0.57) at +0.50 eV. Within 1.5 eV of the Fermi level it is lowest (0.13) at −1.10 eV.", "The rest of the states lies in shells that aren't named, such as most elements' outer s, or in no orbital, as between the atoms. At the Fermi level it is so large that the named shells are a poor description. Most metals' empty p shells aren't projected on, so their neighbours' counts and shares take in part of that weight."]}, "run_times": {"this_property": ["Our DFT code, r²SCAN single point with density of states, 2 runs (12 atoms, 320 k-points, 1,764-point k-mesh for the density of states): 40 to 47 s each on 16 vCPUs (AMD EPYC).", "Of these, the runs added for the analysis of the shells (methods run: r²SCAN) used 11 vCPU-minutes.", "Of these, the runs added for the analysis of the Fermi level (methods run: r²SCAN) used 13 vCPU-minutes.", "A calculation may also rest on runs that weren't added for it."]}}